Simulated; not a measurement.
{"formula": "Y4Ga12Al", "space_group": "Im-3m", "property": "electric field gradients and quadrupole couplings", "method": {"name": "r²SCAN", "program": "dft", "known_error": "In our tests on 74 crystals, 83 quadrupole couplings of various elements lay typically 10% from the measured ones, and within 25% four times in five, though small ones can be far off."}, "notes": ["The gradients are for atoms at rest. Vzz is the tensor's principal value of largest size. A coupling is the size of eQVzz/h, for the isotope's tabulated quadrupole moment Q (Stone, IAEA, INDC(NDS)-0833, 2021). A site's number counts its element's sites in the structure's order."], "caution": "Some of these results are doubtful; see the notes after them.", "structure": {"cell": {"a": 8.659}, "sites": [["Y", "8c", 0.25, 0.25, 0.25], ["Ga", "12d", 0.25, 0, 0.5], ["Ga", "12e", 0.31, 0, 0], ["Al", "2a", 0, 0, 0]], "relaxed_in": "r²SCAN", "starting_structure": "a calculated one from the Alexandria database"}, "values": {"sites": {"Y": {"Vzz_1e21_V_per_m2": 5.1, "asymmetry": 0.0}, "Ga1": {"Vzz_1e21_V_per_m2": 4.74, "asymmetry": 0.0, "Vzz_axis": "along ⟨100⟩", "isotope": "69Ga", "quadrupole_coupling_size_MHz": 19.6, "highest_NQR_line_MHz": 9.8}, "Ga2": {"Vzz_1e21_V_per_m2": 3.01, "asymmetry": 0.0, "Vzz_axis": "along ⟨100⟩ (towards a neighbouring Al)", "isotope": "69Ga", "quadrupole_coupling_size_MHz": 12.5, "highest_NQR_line_MHz": 6.23}, "Al": {"Vzz_1e21_V_per_m2": 0.0}}}, "ground_state": {"method": "r²SCAN", "program": "dft", "energy_above_hull_meV_per_atom": 39, "magnetic_order": "none"}, "notes_on_the_results": {"notes": ["At Ga2, a coarser mesh of k-points changes the gradient by 9%.", "By Löwdin's projections, Ga1's p orbital along the axis of Vzz holds 0.60 electrons, and the two across it 0.74 each on average; Ga2's p orbital along the axis of Vzz holds 0.66 electrons, and the two across it 0.75 each on average. These counts move charge from anions to cations, so they compare only between sites with like neighbours, and to about 0.03 electron. In our tests an imbalance of under 0.2 electron followed the gradient poorly.", "At Y, a coarser mesh of k-points may change the gradient by up to a quarter, or by 0.04 × 10²¹ V/m² where it is small."]}, "run_times": {"this_property": ["r²SCAN single point with electric field gradients (17 atoms, 9×9×9 k-mesh): 11 s on 16 vCPUs (AMD EPYC).", "r²SCAN single point with electric field gradients (17 atoms, 7×7×7 k-mesh): 17 s on 4 vCPUs (AMD EPYC).", "r²SCAN single point (17 atoms, 7×7×7 k-mesh): 24 s on 4 vCPUs (AMD EPYC).", "Together these used 5.7 vCPU-minutes."]}}